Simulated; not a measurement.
{"formula": "FeCl2F", "space_group": "Pnna", "property": "band gap", "method": {"name": "HSE06, without phonons or spin–orbit coupling", "program": "dft", "known_error": "In our tests on 44 magnetic insulators of 3d metals, HSE06 missed the measured gap, mostly an edge of absorption, by 0.7 eV on average, and was usually too wide."}, "notes": ["Excitations within a partly filled d shell can absorb light far below this gap.", "Coordinates of k are in the reciprocal axes of the conventional cell.", "The remaining notes are on the crystal's structure and ground state.", "r²SCAN+U can choose the wrong magnetic order, or give one to a crystal that really has none."], "structure": {"cell": {"a": 6.148, "b": 5.386, "c": 9.432}, "sites": [["Fe", "4c", 0.25, 0, 0.1049], ["Cl", "8e", 0.0765, 0.2373, 0.922], ["F", "4d", 0.1721, 0.25, 0.25]], "relaxed_in": "r²SCAN+U (U = 2.5 eV on Fe)", "starting_structure": "a calculated one from the Open Quantum Materials Database"}, "values": {"band_gap_eV": 2.74, "gap_type": "direct", "valence_top_at": "zone-boundary point k = (0, 0.5, 0)", "conduction_bottom_at": "zone-boundary point k = (0, 0.5, 0)", "least_direct_gap_eV": 2.74, "sizes_of_the_largest_moments_within_atomic_spheres_μB": {"Fe": 3.97, "Cl": 0.21}}, "ground_state": {"method": "r²SCAN+U", "program": "dft", "energy_above_hull_meV_per_atom": 74, "band_gap_eV": 1.96, "magnetic_order": "antiferromagnetic"}, "run_times": {"this_property": ["HSE06 single point with band energies (16 atoms, 24 k-points, bands at 7 k-points, spin-polarised): 28 s on 16 vCPUs (AMD EPYC)."]}}